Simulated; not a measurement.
{"formula": "Y3PdAg", "space_group": "P-1", "property": "relaxed structure and formation energy", "method": {"name": "r²SCAN", "program": "dft", "known_error": "On alloys and other crystals with few anions or none in our tests, it missed measured formation enthalpies by 0.05 eV per atom and volumes by 1.5% on average. Its competing phases and elements may have used any of our builds. Put on one zero, their energies agreed within 0.13 meV per atom in nine of ten, but about one magnetic run in fifty ended in another state."}, "notes": ["The hull is built from a list of measured and predicted phases of these elements, in the same method. Most of those were relaxed by a learned potential and then loosely by DFT, which in a few left the potential's cell as it was.", "In our tests the cohesive energies of 22 transition metals missed by 0.4 eV per atom on average, and a compound carries its elements' errors in proportion.", "The states at the Fermi level are averaged over about 0.1 eV.", "A label such as Y1 counts that element's sites, in the structure's order.", "The formation energy is relative to hcp Y (ferromagnetic in r²SCAN, unlike the real metal; the moments lower that metal by about 40 meV per Y atom), fcc Pd (ferromagnetic in r²SCAN, unlike the real metal; the moments lower that metal by about 10 meV per Pd atom) and fcc Ag.", "Our list of phases has no other structure of this formula, so none was compared."], "structure": {"cell": {"a": 5.483, "b": 6.436, "c": 8.233, "alpha": 97.9, "beta": 100.7, "gamma": 113.45}, "sites": [["Y", "2i", 0.0506, 0.1825, 0.324], ["Y", "2i", 0.2997, 0.4648, 0.7408], ["Y", "2i", 0.3082, 0.8141, 0.1189], ["Pd", "2i", 0.2268, 0.2109, 0.0008], ["Ag", "2i", 0.3587, 0.7564, 0.4759]], "relaxed_in": "r²SCAN", "before_relaxation": {"source": "a calculated one from the Alexandria database", "space_group": "P-1", "cell": {"a": 5.457, "b": 6.17, "c": 8.546, "alpha": 97.48, "beta": 99.7, "gamma": 113.04}, "sites": [["Y", "2i", 0.0487, 0.1599, 0.3196], ["Y", "2i", 0.294, 0.4696, 0.7231], ["Y", "2i", 0.2997, 0.7957, 0.1032], ["Pd", "2i", 0.2373, 0.2368, 0.0063], ["Ag", "2i", 0.3412, 0.7516, 0.4556]]}}, "values": {"formation_energy_eV_per_atom": -0.415, "energy_above_hull_meV_per_atom": 91, "cohesive_energy_eV_per_atom": 4.28, "band_gap_eV": 0.0, "states_at_fermi_level_per_eV_per_atom": 0.86, "unenhanced_sommerfeld_coefficient_mJ_per_K2_per_mol_of_atoms": 2.03, "density_g_per_cm3": 6.28, "volume_Å3_per_atom": 25.45, "magnetic_order": "none", "dimensions_of_bonding": 3, "is_polar": false, "nearest_neighbours_Å": {"Ag–Ag": 2.82, "Y–Pd": 2.83}, "neighbours": {"Y1": "2 Pd at 3.00 and 3.07 Å, 3 Ag (1 at 3.13, 1 at 3.19 and 1 at 3.32 Å) and 7 Y at 3.39 to 3.82 Å", "Y2": "2 Pd at 2.83 and 2.86 Å, 3 Ag (1 at 3.05, 1 at 3.33 and 1 at 3.37 Å) and 7 Y at 3.39 to 3.74 Å", "Y3": "4 Pd (3 at 2.85 to 3.02 and 1 at 3.69 Å), 2 Ag at 2.99 and 3.65 Å and 6 Y at 3.45 to 3.70 Å", "Pd": "8 Y (7 at 2.83 to 3.07 and 1 at 3.69 Å) and 1 Pd at 2.86 Å", "Ag": "1 Ag at 2.82 Å and 8 Y at 2.99 to 3.65 Å"}, "lowest_mixture_of_other_formulas": [{"formula": "YAg", "space_group": "Pm-3m", "share_of_atoms": 0.4, "formation_energy_eV_per_atom": -0.323, "structure_is_from": "the Materials Project"}, {"formula": "Y3Pd", "space_group": "Pnma", "share_of_atoms": 0.4, "formation_energy_eV_per_atom": -0.481, "structure_is_from": "the Materials Project"}, {"formula": "YPd", "space_group": "Cmcm", "share_of_atoms": 0.2, "formation_energy_eV_per_atom": -0.921, "structure_is_from": "the Materials Project"}], "energy_above_that_mixture_meV_per_atom": 91}, "notes_on_the_results": {"notes": ["DFT reaches this structure both by itself and after a learned potential has taken the relaxation's first steps. No distortion of lower symmetry was looked for, except any that an order of spins or orbitals brings, so the crystal may be unstable against one.", "No lower state came from starting with parallel or opposed spins."]}, "run_times": {"relaxation_and_ground_state": ["The learned potential PET-MAD, first guess at the structure, which DFT may not use (10 atoms): 12 s on 4 vCPUs (AMD EPYC).", "r²SCAN single point, 2 runs (10 atoms, 40 k-points, spin-polarised): 64 to 83 s each on 4 vCPUs (Intel Xeon).", "r²SCAN single point, 21 runs (10 atoms): from 9 s (140 k-points, light settings) to 34 s (140 k-points, spin-polarised, light settings) on 16 vCPUs, summing to 7.3 min.", "r²SCAN relaxation, 3 runs (10 atoms): from 11 s (75 k-points, 4 steps) to 44 s (160 k-points, 11 steps) on 16 vCPUs, summing to 84 s.", "r²SCAN single point with band energies (10 atoms, 196 k-points, bands at 454 k-points): 22 s on 16 vCPUs (AMD EPYC).", "Together these used 2.6 vCPU-hours."]}}